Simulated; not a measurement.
{"formula": "C14H18N2O", "space_group": "P-1", "property": "refractive index and optical absorption", "method": {"name": "r²SCAN+rVV10 by independent particles, moved to HSE06's gap, without excitons, local fields, phonons or spin–orbit coupling", "program": "dft", "known_error": "In our tests on three crystals of molecules or rare-gas atoms the refractive index was 6 to 9% too high, partly because their relaxed cells are denser than the measured ones."}, "notes": ["Local fields, which are strong in a molecule or a molecular ion, would lower the index most along its bonds, and can halve the birefringence, though they hardly changed a carbonate's.", "The onsets rest on HSE06's gap, which is too narrow in such crystals, and leave out excitons, which lower a real edge and so take back much of that error, or reverse it. In our two tests, that gap lay 0.3 and 0.4 eV above the measured edge of absorption.", "Coordinates of k are in the reciprocal axes of the conventional cell.", "The remaining notes are on the crystal's structure and ground state.", "In a crystal of molecules, the gap in r²SCAN+rVV10 was typically 35 to 45% narrower than by G₀W₀ in our tests."], "values": {"refractive_index_at_long_wavelengths": 1.78, "electronic_permittivity": 3.17, "refractive_index_at_589_nm": 1.85, "refractive_index_at_589_nm_by_polarisation": {"at 44° from a": 1.56, "at 28° from c": 1.78, "at 29° from b": 2.15}, "birefringence_at_long_wavelengths": 0.477, "birefringence_at_589_nm": 0.597, "abbe_number": 14, "onset_of_direct_absorption_at_1_per_μm_eV": 3.72, "onset_above_band_gap_eV": 0.02, "onset_of_direct_absorption_at_10_per_μm_eV": 3.72, "direct_absorption_at_589_nm_per_μm": 0, "efficiency_of_an_ideal_solar_cell_0.5_μm_thick_by_direct_absorption_percent": 0.5}, "structure": {"cell": {"a": 4.506, "b": 10.692, "c": 12.555, "alpha": 94.95, "beta": 93.28, "gamma": 103.3}, "sites": [["C", "2i", -0.0085, 0.1827, 0.4005], ["C", "2i", 0.0498, 0.3623, 0.8741], ["C", "2i", 0.0948, 0.7095, 0.035], ["C", "2i", 0.0856, 0.8516, 0.05], ["C", "2i", 0.107, 0.7006, 0.2345], ["C", "2i", 0.0995, 0.8431, 0.2514], ["C", "2i", 0.1958, 0.7401, 0.6477], ["C", "2i", 0.2504, 0.6325, 0.5876], ["C", "2i", 0.2376, 0.9167, 0.1588], ["C", "2i", 0.2687, 0.9043, 0.3574], ["C", "2i", 0.3169, 0.7689, 0.7545], ["C", "2i", 0.4224, 0.5554, 0.6332], ["C", "2i", 0.453, 0.4135, 0.2613], ["C", "2i", 0.506, 0.3062, 0.2011], ["H", "2i", 0.0002, 0.3506, 0.7006], ["H", "2i", 0.0173, 0.3358, 0.0429], ["H", "2i", 0.04, 0.4639, 0.8848], ["H", "2i", 0.1376, 0.1483, 0.7455], ["H", "2i", 0.1536, 0.1406, 0.9565], ["H", "2i", 0.1086, 0.2186, 0.4798], ["H", "2i", 0.157, 0.6103, 0.5046], ["H", "2i", 0.2151, 1.0163, 0.1704], ["H", "2i", 0.1969, 0.9035, -0.0141], ["H", "2i", 0.2937, 0.3624, 0.8764], ["H", "2i", 0.3337, 0.7025, 0.0342], ["H", "2i", 0.2685, 0.8507, 0.8013], ["H", "2i", 0.3463, 0.6938, 0.2399], ["H", "2i", 0.3358, 0.0596, 0.4725], ["H", "2i", 0.3135, 0.472, 0.2265], ["H", "2i", 0.4098, 0.2816, 0.1189], ["H", "2i", 0.4833, 0.9198, 0.1619], ["H", "2i", 0.4612, 0.4711, 0.5867], ["O", "2i", 0.4545, 0.8555, 0.4056], ["N", "2i", 0.0223, 0.0771, 0.3503], ["N", "2i", 0.2138, 0.0163, 0.401]], "relaxed_in": "r²SCAN+rVV10", "starting_structure": "a measured one from the Crystallography Open Database"}, "ground_state": {"method": "r²SCAN+rVV10", "program": "dft", "energy_above_hull_meV_per_atom": 147, "magnetic_order": "none"}, "notes_on_the_results": {"notes": ["Every transition is moved up by 0.76 eV, which makes the least direct gap 3.72 eV, as in HSE06. That is also its band gap, to within 0.02 eV.", "The transition across r²SCAN+rVV10's least direct gap, at a point near k = (−0.48, 0.73, 0.19), is allowed: its Kane energy 2|p|²/m is 1.10 eV, as a mean over polarisations.", "Some polarisation reaches 1 per μm at 3.72 eV, and at 4.94 eV all of them do, a spread of 1.21 eV. The first polarisation lies at 36° from b and the last at 42° from c, 49° apart. In between, the strongest absorption falls back to 0.00 per μm, at 4.80 eV.", "Up to 11 eV, the mean ε₂, smoothed by 0.1 eV, has 5 peaks, of which the lowest in energy and the most prominent are 4.3 at 4.2 eV, 2.4 at 5.1 eV, 1.4 at 5.7 eV and 1.5 at 6.7 eV.", "The remaining notes are on the crystal's structure and ground state.", "Its volume ends 8% smaller than in the measured structure from which it began. The calculation leaves out thermal and zero-point expansion."]}, "run_times": {"this_property": ["HSE06 single point with band energies (70 atoms, 20 k-points, bands at 8 k-points): 46 s on 32 vCPUs (Intel Xeon).", "r²SCAN+rVV10 single point with independent-particle optics (70 atoms, 36 k-points, 18-point k-mesh for the optics, 243 bands, k·p interpolation between the k-points): 76 s on 16 vCPUs (Intel Xeon).", "r²SCAN+rVV10 single point with independent-particle optics (70 atoms, 36 k-points, 1 k-point for the optics, 94 empty bands): 45 s on 16 vCPUs (Intel Xeon).", "Together these used 57 vCPU-minutes."]}}